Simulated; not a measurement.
{"formula": "SrIrGe2Si", "space_group": "I4mm", "property": "Bader charges", "method": {"name": "r²SCAN, with Bader's analysis of the density", "program": "our DFT code", "known_error": "In our tests on over 100 crystals, our DFT code's and VASP's mean charges of an element differed by 0.01 e in the median, and by about 0.3 e at most, in perchlorates, where our DFT code's match a calculation with all the electrons."}, "notes": ["A Bader charge is not an oxidation state: in a salt it's usually smaller, and in an alloy it also counts how the atoms share the space.", "Our own script averages the atoms' charges, and gives any maximum of the density on a bond between two like atoms of a non-metal or metalloid to those atoms.", "Electrons between the atoms, as in an electride, count as an atom's unless the density has a maximum there.", "The values leave out spin–orbit coupling."], "values": {"mean_charges_e": {"Sr": 1.39, "Ir": -1.48, "Ge": -0.02, "Si": 0.13}, "mean_basin_volumes_Å3": {"Sr": 17.5, "Ir": 25.2, "Ge": 18.6, "Si": 18.1}}, "structure": {"cell": {"a": 4.443, "c": 9.923}, "sites": [["Sr", "2a", 0, 0, 0], ["Ir", "2a", 0, 0, 0.3571], ["Ge", "4b", 0, 0.5, 0.2451], ["Si", "2a", 0, 0, 0.59]], "relaxed_in": "r²SCAN", "starting_structure": "a calculated one from the Open Quantum Materials Database"}, "ground_state": {"method": "r²SCAN", "program": "our DFT code", "energy_above_hull_meV_per_atom": 69, "magnetic_order": "none"}, "run_times": {"this_property": ["Our DFT code, r²SCAN single point with Bader charges (5 atoms, 864 k-points): 17 s on 4 vCPUs (AMD EPYC)."]}}